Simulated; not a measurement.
{"formula": "ZnNi2O4", "space_group": "Cm", "property": "Bader charges", "method": {"name": "r²SCAN+U (U = 2.4 eV on Ni), with Bader's analysis of the density", "program": "our DFT code", "known_error": "In our tests on over 100 crystals, our DFT code's and VASP's mean charges of an element differed by 0.01 e in the median, and by about 0.3 e at most, in perchlorates, where our DFT code's match a calculation with all the electrons."}, "notes": ["Sites are numbered by element in the order of the structure's list, and are given only where an element's atoms differ by 0.05 e or more.", "A Bader charge is not an oxidation state: in a salt it's usually smaller, and in an alloy it also counts how the atoms share the space.", "Our own script averages the atoms' charges, and gives any maximum of the density on a bond between two like atoms of a non-metal or metalloid to those atoms.", "The remaining notes are on the crystal's structure and ground state.", "In our tests on oxides of divalent Mn or Ni, the gap in r²SCAN with a U was mostly too narrow, by up to 1.8 eV.", "r²SCAN+U can choose the wrong magnetic order, or give one to a crystal that really has none.", "With a U, an order of the d orbitals can distort a crystal far more than it really does."], "values": {"mean_charges_e": {"Zn": 1.36, "Ni": 1.45, "O": -1.07}, "charges_of_unlike_sites_e": {"Ni1": 1.55, "Ni2": 1.34, "Ni3": 1.36, "Ni4": 1.55, "Ni5": 1.36, "Ni6": 1.55, "Ni7": 1.46, "Ni8": 1.46, "Ni9": 1.46}, "mean_basin_volumes_Å3": {"Zn": 9.8, "Ni": 7.9, "O": 10.9}}, "structure": {"cell": {"a": 10.026, "b": 5.784, "c": 14.337, "beta": 90.94}, "sites": [["Zn", "2a", 0, 0, 0], ["Zn", "2a", 0.0044, 0, 0.6166], ["Zn", "2a", 0.0142, 0, 0.2361], ["Zn", "2a", 0.3312, 0, 0.666], ["Zn", "2a", 0.6644, 0, 0.3338], ["Zn", "2a", 0.6727, 0, 0.9516], ["Ni", "2a", 0.1714, 0, 0.4496], ["Ni", "2a", 0.3392, 0, 0.2844], ["Ni", "2a", 0.3441, 0, 0.9043], ["Ni", "2a", 0.5077, 0, 0.1195], ["Ni", "2a", 0.6755, 0, 0.5702], ["Ni", "2a", 0.8398, 0, 0.7846], ["Ni", "4b", 0.0886, 0.2501, 0.7844], ["Ni", "4b", 0.2575, 0.2501, 0.119], ["Ni", "4b", 0.4204, 0.25, 0.45], ["O", "2a", 0.0176, 0, 0.3721], ["O", "2a", 0.153, 0, 0.7148], ["O", "2a", 0.1935, 0, 0.1876], ["O", "2a", 0.3245, 0, 0.5288], ["O", "2a", 0.3571, 0, 0.0399], ["O", "2a", 0.4848, 0, 0.3808], ["O", "2a", 0.5228, 0, 0.8546], ["O", "2a", 0.6611, 0, 0.1973], ["O", "2a", 0.6886, 0, 0.7058], ["O", "2a", 0.8221, 0, 0.05], ["O", "2a", 0.8538, 0, 0.5198], ["O", "2a", 0.9934, 0, 0.8635], ["O", "4b", 0.0847, 0.2288, 0.5202], ["O", "4b", 0.095, 0.273, 0.048], ["O", "4b", 0.2526, 0.2715, 0.8549], ["O", "4b", 0.2589, 0.2237, 0.3776], ["O", "4b", 0.4194, 0.2239, 0.1908], ["O", "4b", 0.4266, 0.2731, 0.7131]], "relaxed_in": "r²SCAN+U (U = 2.4 eV on Ni)", "starting_structure": "a calculated one from the Materials Project"}, "ground_state": {"method": "r²SCAN+U", "program": "our DFT code", "energy_above_hull_meV_per_atom": 44, "magnetic_order": "ferrimagnetic"}, "notes_on_the_results": {"notes": ["The remaining notes are on the crystal's structure and ground state.", "The crystal's relaxation began in space group P3m1 with 42 atoms in the primitive cell, and didn't keep that symmetry.", "The crystal lies 44 meV per atom above another structure of this formula, one from the Materials Project in space group I4_1/a."]}, "run_times": {"this_property": ["Our DFT code, r²SCAN+U single point with Bader charges (42 atoms, 120 k-points, spin-polarised): 4.0 min on 16 vCPUs (AMD EPYC)."]}}